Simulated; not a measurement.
{"formula": "Ba6EuCl2F12", "space_group": "P-6", "property": "band gap", "method": {"name": "HSE06, without phonons or spin–orbit coupling", "program": "our DFT code", "known_error": "In our tests on three rock-salt chalcogenides of divalent europium, HSE06's gap was 1 to 1.5 eV narrower than the measured one, and we have no test on its other compounds."}, "notes": ["The least direct gap is taken within one spin.", "With divalent europium this gap depends on the code: VASP's is usually about 0.3 eV narrower than our DFT code's.", "HSE06 with spin–orbit coupling isn't set up here for magnets.", "The remaining notes are on the crystal's structure and ground state.", "r²SCAN can make the volume of a compound of divalent Eu 5% too small.", "r²SCAN puts europium's filled 4f states too high, so the real gap may be much wider than r²SCAN's.", "r²SCAN can choose the wrong magnetic order, or give one to a crystal that really has none."], "caution": "The crystal's structure or ground state is in some doubt; see the notes after the results.", "values": {"band_gap_eV": 3.31, "gap_type": "indirect", "valence_top_at": "H", "conduction_bottom_at": "Γ", "least_direct_gap_eV": 3.36, "least_direct_gap_at": "Γ", "band_gap_with_spin_orbit_eV": null}, "structure": {"cell": {"a": 10.535, "c": 4.147}, "sites": [["Ba", "3j", 0.4047, 0.1091, 0], ["Ba", "3k", 0.1113, 0.714, 0.5], ["Eu", "1a", 0, 0, 0], ["Cl", "1c", "1/3", "2/3", 0], ["Cl", "1f", "2/3", "1/3", 0.5], ["F", "3j", 0.1183, 0.2625, 0], ["F", "3j", 0.4321, 0.3706, 0], ["F", "3k", 0.0505, 0.4349, 0.5], ["F", "3k", 0.2062, 0.1106, 0.5]], "relaxed_in": "r²SCAN", "starting_structure": "a calculated one from the Materials Project"}, "ground_state": {"method": "r²SCAN", "program": "our DFT code", "energy_above_hull_meV_per_atom": 9, "band_gap_eV": 1.24, "magnetic_order": "ferromagnetic", "kind_of_order_is_decided_in_this_method": false}, "notes_on_the_results": {"notes": ["Both edges belong to the majority spin.", "The remaining notes are on the crystal's structure and ground state.", "The magnetic order is undecided, since the lowest states are too close to rank with confidence."]}, "run_times": {"this_property": ["Our DFT code, HSE06 single point with band energies (21 atoms, 20 k-points, bands at 5 k-points, spin-polarised): 2.0 min on 16 vCPUs (Intel Xeon)."]}}